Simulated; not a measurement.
{"series": "Nb through sheets with a divacancy", "what_changes": "the sheet", "about": "These values are gathered from the members' own records, and the series may have further members that aren't given here. A pair of members is compared in the methods that have both. The methods disagree on it if two put it in opposite orders, each by more than any stated margin, and it's otherwise too close to tell if one is within that margin. Signs are counted likewise. A percentage is null where the mean size is within the margin. Agreement between methods doesn't show that they're right.", "quantities": [{"quantity": "the barrier for one neutral atom to pass through, from where it lands on the upper face (0 where it falls into the opening; a low one can hide a deep trap, as it leaves out the energy to get away), in eV", "methods_and_checks": ["Plane-wave PAW DFT in our DFT code, on a neutral, free-standing sheet. r²SCAN+rVV10 (in TaS₂ and NbS₂, rev-vdW-DF2) relaxed the minima and paths, which the learned potential PET-MAD-S 1.6 proposed, and the other functionals are single points at its structures. The barriers are unchecked, as we found no measured one for a metal's passage through a known opening. Against related measurements, mostly on supported sheets or bulk crystals, r²SCAN+rVV10 missed two of our marks. Taking a top under the free atom's energy plus 0.3 eV as passable, it gave 4 of 5 reported outcomes (3 of them inferred with DFT's help), but not the only one that was blocked, Au at bilayer silica. For K on graphene it gave a binding 46% (0.46 eV) stronger, and a height just over 7% lower, than those on graphite, against marks of 25% and 7%. It met our marks on 6 bond lengths in graphene's holes (1.2% off on average; 4 are EXAFS fits of N-doped carbon powders) and on adatoms' sites and magnetism (5 of 6 right, but not Co's site). The search can miss a lower path or minimum. A second one, with other random starts and twice the effort, moved 5 of 58 random cases' barriers by over 0.1 eV: one down by 0.4 eV (53%), and four up by 8 to 14%. Another learned potential led DFT to a barrier over 0.1 eV lower in 2 of 27 (by 4 to 5%), and to such a deeper minimum in 1 of 28 (by 7% of its binding). Cells about twice as large moved 10 barriers by 0.05 eV on average (1.5% of their mean, but 45% of the smallest), and their binding energies by up to 7%, though the cases that depend most on the k-mesh weren't among them. In 4 cases VASP, on the same structures, differed by up to 0.02 eV in the barrier (at most 8%) and up to 0.13 eV in the binding energy (29% of that one)."], "members": [{"member": "graphene", "note": "In r²SCAN+rVV10 the opening holds the atom 7.0 eV more tightly than the perfect sheet does, so getting away costs more than passing.", "r²SCAN+rVV10": 2.27, "HSE06+rVV10": 2.2, "rev-vdW-DF2": 2.3, "RPBE": 2.28}, {"member": "monolayer h-BN", "note": "In r²SCAN+rVV10 the opening holds the atom 8.2 eV more tightly than the perfect sheet does, so getting away costs more than passing.", "r²SCAN+rVV10": 1.07, "HSE06+rVV10": 1.12, "rev-vdW-DF2": 1.08, "RPBE": 1.1}], "agreement": {"margin": 0.1, "all methods": {"on_each_member's_sign": {"agree": 2, "disagree": 0}, "on_each_pair's_order": {"agree": 1, "disagree": 0}}, "HSE06+rVV10 against r²SCAN+rVV10": {"on_each_member's_sign": {"agree": 2, "disagree": 0}, "on_each_pair's_order": {"agree": 1, "disagree": 0}, "mean_difference": -0.01, "mean_absolute_difference_as_percent_of_the_mean_size": 3.6, "mean_absolute_difference_in_changes_between_members_as_percent_of_their_mean_size": 10.0}, "rev-vdW-DF2 against r²SCAN+rVV10": {"on_each_member's_sign": {"agree": 2, "disagree": 0}, "on_each_pair's_order": {"agree": 1, "disagree": 0}, "mean_difference": 0.02, "mean_absolute_difference_as_percent_of_the_mean_size": 1.2, "mean_absolute_difference_in_changes_between_members_as_percent_of_their_mean_size": 1.7}, "RPBE against r²SCAN+rVV10": {"on_each_member's_sign": {"agree": 2, "disagree": 0}, "on_each_pair's_order": {"agree": 1, "disagree": 0}, "mean_difference": 0.02, "mean_absolute_difference_as_percent_of_the_mean_size": 1.2, "mean_absolute_difference_in_changes_between_members_as_percent_of_their_mean_size": 1.7}}}, {"quantity": "the atom's binding energy in the deepest minimum that was found at the opening with the sheet's atoms in their places, from the free atom (positive where it binds), in eV", "methods_and_checks": ["Plane-wave PAW DFT in our DFT code, on a neutral, free-standing sheet. r²SCAN+rVV10 (in TaS₂ and NbS₂, rev-vdW-DF2) relaxed the minima and paths, which the learned potential PET-MAD-S 1.6 proposed, and the other functionals are single points at its structures. The barriers are unchecked, as we found no measured one for a metal's passage through a known opening. Against related measurements, mostly on supported sheets or bulk crystals, r²SCAN+rVV10 missed two of our marks. Taking a top under the free atom's energy plus 0.3 eV as passable, it gave 4 of 5 reported outcomes (3 of them inferred with DFT's help), but not the only one that was blocked, Au at bilayer silica. For K on graphene it gave a binding 46% (0.46 eV) stronger, and a height just over 7% lower, than those on graphite, against marks of 25% and 7%. It met our marks on 6 bond lengths in graphene's holes (1.2% off on average; 4 are EXAFS fits of N-doped carbon powders) and on adatoms' sites and magnetism (5 of 6 right, but not Co's site). The search can miss a lower path or minimum. A second one, with other random starts and twice the effort, moved 5 of 58 random cases' barriers by over 0.1 eV: one down by 0.4 eV (53%), and four up by 8 to 14%. Another learned potential led DFT to a barrier over 0.1 eV lower in 2 of 27 (by 4 to 5%), and to such a deeper minimum in 1 of 28 (by 7% of its binding). Cells about twice as large moved 10 barriers by 0.05 eV on average (1.5% of their mean, but 45% of the smallest), and their binding energies by up to 7%, though the cases that depend most on the k-mesh weren't among them. In 4 cases VASP, on the same structures, differed by up to 0.02 eV in the barrier (at most 8%) and up to 0.13 eV in the binding energy (29% of that one)."], "members": [{"member": "graphene", "r²SCAN+rVV10": 8.29, "HSE06+rVV10": 8.44, "rev-vdW-DF2": 8.22, "RPBE": 7.0}, {"member": "monolayer h-BN", "r²SCAN+rVV10": 9.1, "HSE06+rVV10": 9.36, "rev-vdW-DF2": 9.41, "RPBE": 8.43}], "agreement": {"margin": 0.1, "all methods": {"on_each_member's_sign": {"agree": 2, "disagree": 0}, "on_each_pair's_order": {"agree": 1, "disagree": 0}}, "HSE06+rVV10 against r²SCAN+rVV10": {"on_each_member's_sign": {"agree": 2, "disagree": 0}, "on_each_pair's_order": {"agree": 1, "disagree": 0}, "mean_difference": 0.205, "mean_absolute_difference_as_percent_of_the_mean_size": 2.4, "mean_absolute_difference_in_changes_between_members_as_percent_of_their_mean_size": 13.6}, "rev-vdW-DF2 against r²SCAN+rVV10": {"on_each_member's_sign": {"agree": 2, "disagree": 0}, "on_each_pair's_order": {"agree": 1, "disagree": 0}, "mean_difference": 0.12, "mean_absolute_difference_as_percent_of_the_mean_size": 2.2, "mean_absolute_difference_in_changes_between_members_as_percent_of_their_mean_size": 46.9}, "RPBE against r²SCAN+rVV10": {"on_each_member's_sign": {"agree": 2, "disagree": 0}, "on_each_pair's_order": {"agree": 1, "disagree": 0}, "mean_difference": -0.98, "mean_absolute_difference_as_percent_of_the_mean_size": 11.3, "mean_absolute_difference_in_changes_between_members_as_percent_of_their_mean_size": 76.5}}}]}